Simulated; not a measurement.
{"material": "amorphous SiO₂/largely crystalline HfO₂ with an oxide layer of 75% Gd and 25% Ge", "family": "dipole layers between amorphous silica and largely crystalline hafnia", "design": {"dopant": "Ge", "codopant": "Gd", "share": 75}, "added_cations_1e14_per_cm2": {"Gd": 5.44, "Ge": 1.81}, "method": "Learned potentials made this structure. NEP89 quenched the two films, and PET-MAD relaxed them, and then, with every mass set to 25 u, melted the middle of the stack at 5000 K, held it at 3200 K for 4.5 ps, cooled it to 1400 K in 9 ps and then to 100 K, and relaxed it. r²SCAN in VASP at 420 eV (PAW, Γ point, dipole correction) then relaxed it for up to 12 steps, towards 0.12 eV/Å. Atoms tagged 0 stayed where the potentials put them, and those tagged 2 moved as one body. A threshold shift is the vacuum step of a blank, which is the same stack with a layer of HfO₂, less this stack's. The learned potential is poor for open 4f shells, so it melted Y in place of Gd, and only the DFT relaxation tells the two apart. There Gd is trivalent, with its 4f electrons held in the core, so their levels are left out of the gap. Our DFT code has no PAW file of Eu, Gd or Yb with 4f in the core, so VASP calculated these cells. The undoped ones are our DFT code's.", "check_against_measurements": "This method missed its check: for six elements, differences between mean shifts were 0.32 V off, where 0.25 was allowed and predicting no change gives 0.44. That supports a large change's direction, and not its size. The other quantities are unchecked. Measured with Gd alone, in other stacks: about −0.35 V from a cap of unknown dose, though +0.11 V without the gate's silicon overlayer (Caraveo-Frescas et al., Applied Physics Letters, 2012). No measured shift was compared for Ge.", "limits": "There is no silicon channel, gate metal or fixed charge, and the layer was put at the interface by hand. The potentials have no explicit long-range electrostatics. PET-MAD's energies favour large dipoles more than r²SCAN's do, so it probably exaggerates differences between layers. The slab's free faces can set its gap. The melt's height is fixed by an assumed volume for each oxide, which the added thickness mostly repeats.", "note": "This is one small glass. Its step scatters from glass to glass by 0.6 to 1.2 V, depending on the layer, so only the mean of many is a prediction. A state's shares are of its weight inside VASP's PAW spheres, and another division would give other shares.", "zero_of_the_shifts": "The blank only adds HfO₂ to HfO₂, which should shift nothing, yet its vacuum step lies 0.26 ± 0.05 V from that of the stack with no layer, for an unknown cause. So the zero of these shifts is unsure by about that much, and those from the blank were mostly more negative than the measured ones.", "threshold_shift_of_all_cells_V": {"mean": -0.382, "standard_error": 0.074, "cells": 127, "mean_from_the_stack_with_no_layer": -0.122}, "r2SCAN": {"vacuum_step_hafnia_less_silica_eV": -0.823, "slab_gap_eV": 3.895, "highest_filled_state_shares": {"Si": 0.01, "O": 0.99, "Hf": 0.0, "Gd": 0.01, "Ge": 0.0}, "lowest_empty_state_shares": {"Si": 0.14, "O": 0.45, "Hf": 0.04, "Gd": 0.1, "Ge": 0.27}, "threshold_shift_V": -1.579, "largest_force_left_eV_per_angstrom": 0.152, "dopants": {"Gd": {"effective_coordination_number": 5.03, "oxygen_bond_angstrom": 2.275, "share_of_its_oxygens_on_Si": 0.41, "share_of_its_oxygens_on_Hf": 0.63}, "Ge": {"effective_coordination_number": 4.87, "oxygen_bond_angstrom": 1.855, "share_of_its_oxygens_on_Si": 0.4, "share_of_its_oxygens_on_Hf": 0.6}}, "Si_O_Si_bridges": 40, "oxygens_on_one_Si": 16, "O_O_bonds": 0}, "structure_from_the_learned_potentials": {"cell_angstrom": [10.5, 10.5, 29.0], "elements": "Si O O O O O Si Si Si O O Si O O O O Si O Si O O Si Si O O O Si O O Si O O Si Si O Si O Si O O Si Si Si O O O O O Si O O O O O O O O O Si O O O Si O Si O Si O O O Si O Hf Hf Hf O O O O O O O O O O O O Hf Hf Hf O O Hf Hf Hf O Hf Hf O Hf Hf O O O O O Hf O O O Hf Hf O Hf O O O Hf O Hf O O O O O O O O Hf O O O O O O Hf Hf Hf O Hf O O O O O O O O O Gd O Gd Gd O O O O O O O Gd Ge Ge Gd Gd", "tags": "111000101110100101011000000101000111100011001001010100101011011010010101222211222112211111121122212121211122111121112212211112222212212122211122111111111111111111111", "positions_angstrom": [[9.64, 5.84, 11.089], [8.86, 5.386, 9.74], [9.657, 0.662, 16.311], [1.648, 9.165, 5.477], [3.771, 7.743, 5.099], [7.476, 1.032, 5.74], [1.133, 3.498, 16.977], [8.667, 5.42, 8.153], [8.266, 3.802, 12.628], [7.301, 10.033, 12.285], [9.454, 9.222, 11.16], [5.131, 8.196, 5.886], [1.569, 9.308, 12.057], [7.151, 5.95, 8.033], [3.136, 3.356, 7.042], [0.949, 2.922, 13.672], [9.757, 3.975, 6.131], [9.68, 4.464, 11.985], [4.71, 3.02, 7.014], [4.649, 3.575, 10.959], [1.911, 4.498, 9.102], [0.182, 9.459, 6.093], [2.316, 7.725, 5.795], [6.136, 0.165, 7.762], [9.752, 8.157, 5.756], [8.655, 4.036, 7.319], [6.038, 0.501, 6.202], [0.185, 0.871, 12.514], [9.465, 2.635, 5.326], [2.057, 5.686, 10.204], [4.958, 1.707, 6.076], [1.26, 6.576, 5.376], [10.224, 6.617, 5.941], [4.252, 2.06, 11.252], [2.57, 3.041, 16.403], [6.915, 1.044, 11.773], [7.811, 2.138, 18.248], [5.891, 5.716, 7.044], [1.317, 1.88, 8.344], [0.708, 3.971, 6.848], [5.675, 1.227, 9.044], [1.63, 1.721, 12.901], [0.189, 0.71, 8.503], [9.818, 6.382, 7.512], [4.394, 5.967, 13.029], [0.458, 9.828, 7.669], [9.933, 0.17, 5.377], [5.412, 1.434, 12.285], [9.016, 1.282, 6.093], [2.673, 1.916, 11.69], [6.062, 6.858, 5.87], [0.379, 0.36, 10.035], [9.345, 1.273, 7.714], [4.539, 5.926, 7.936], [3.217, 6.857, 9.755], [2.402, 7.455, 7.405], [8.935, 6.94, 12.067], [9.585, 5.311, 5.202], [0.256, 10.101, 11.449], [2.519, 4.994, 11.585], [4.741, 8.423, 7.457], [3.487, 8.87, 14.185], [3.102, 4.947, 13.097], [5.104, 2.772, 8.559], [2.082, 9.501, 13.636], [5.697, 9.625, 5.38], [1.774, 3.389, 7.913], [0.613, 6.333, 10.565], [5.662, 4.224, 6.444], [9.785, 2.124, 20.161], [3.788, 7.325, 8.212], [4.378, 0.936, 9.993], [4.375, 4.502, 23.461], [7.875, 9.755, 23.479], [6.125, 1.838, 22.364], [7.875, 0.723, 22.087], [2.59, 7.356, 20.252], [2.336, 4.539, 19.558], [6.127, 8.46, 23.848], [4.376, 3.249, 21.876], [7.879, 8.504, 21.894], [2.542, 10.202, 16.55], [2.707, 9.832, 19.826], [6.123, 5.65, 23.894], [6.122, 0.404, 23.9], [6.183, 2.095, 20.259], [4.599, 9.924, 18.029], [4.478, 8.539, 19.761], [2.679, 0.69, 18.388], [4.414, 9.847, 15.892], [4.332, 6.89, 18.442], [4.375, 0.722, 22.079], [7.987, 3.605, 19.579], [0.757, 8.897, 19.908], [4.375, 9.757, 23.476], [0.875, 0.723, 22.08], [0.875, 4.504, 23.467], [4.321, 3.068, 15.561], [4.377, 8.502, 21.893], [6.134, 0.831, 18.698], [7.874, 4.502, 23.465], [5.11, 1.205, 15.633], [2.625, 0.406, 23.897], [2.343, 2.045, 20.192], [6.06, 9.889, 20.098], [2.485, 7.377, 16.564], [2.627, 7.092, 22.374], [9.622, 3.21, 23.84], [10.025, 4.557, 19.656], [10.082, 6.967, 16.247], [2.441, 6.297, 18.49], [9.629, 6.218, 18.266], [9.628, 8.463, 23.85], [7.838, 8.696, 19.769], [4.997, 4.844, 16.219], [8.224, 4.857, 17.903], [7.876, 5.978, 22.081], [9.624, 1.841, 22.368], [9.526, 9.922, 19.985], [9.627, 7.094, 22.375], [2.627, 5.651, 23.894], [6.197, 4.595, 19.42], [8.017, 7.442, 18.184], [1.083, 5.08, 17.371], [0.819, 7.559, 18.408], [2.626, 3.211, 23.832], [0.87, 3.25, 21.882], [9.626, 0.406, 23.901], [2.625, 1.84, 22.363], [7.875, 3.251, 21.879], [4.353, 1.947, 18.234], [9.625, 5.651, 23.894], [0.877, 5.975, 22.08], [9.606, 7.341, 20.212], [0.876, 8.501, 21.893], [9.424, 0.782, 18.277], [0.875, 9.757, 23.475], [6.126, 7.093, 22.373], [6.124, 3.208, 23.834], [0.951, 8.628, 16.502], [6.169, 7.389, 20.218], [5.415, 8.135, 15.984], [4.376, 5.976, 22.076], [2.625, 8.463, 23.847], [8.034, 2.129, 12.424], [10.407, 3.445, 15.958], [7.053, 4.621, 12.065], [3.705, 3.57, 13.76], [8.637, 3.888, 14.199], [4.041, 6.765, 15.11], [2.072, 5.627, 14.166], [10.459, 5.3, 14.774], [6.315, 6.081, 17.816], [7.742, 10.127, 18.211], [0.869, 8.938, 14.545], [2.324, 0.611, 13.886], [0.738, 10.119, 18.182], [6.598, 7.634, 10.908], [0.883, 2.419, 18.193], [6.933, 1.209, 10.115], [5.495, 5.592, 11.146], [0.85, 3.268, 19.952], [7.936, 8.446, 11.59], [9.653, 1.889, 14.578], [4.346, 3.517, 19.752]]}, "structure_after_r2SCAN": {"cell_angstrom": [10.5, 10.5, 29.0], "elements": "Si O O O O O Si Si Si O O Si O O O O Si O Si O O Si Si O O O Si O O Si O O Si Si O Si O Si O O Si Si Si O O O O O Si O O O O O O O O O Si O O O Si O Si O Si O O O Si O Hf Hf Hf O O O O O O O O O O O O Hf Hf Hf O O Hf Hf Hf O Hf Hf O Hf Hf O O O O O Hf O O O Hf Hf O Hf O O O Hf O Hf O O O O O O O O Hf O O O O O O Hf Hf Hf O Hf O O O O O O O O O Gd O Gd Gd O O O O O O O Gd Ge Ge Gd Gd", "tags": "111000101110100101011000000101000111100011001001010100101011011010010101222211222112211111121122212121211122111121112212211112222212212122211122111111111111111111111", "positions_angstrom": [[9.626, 5.769, 11.111], [8.898, 5.361, 9.727], [9.526, 0.334, 16.185], [1.648, 9.165, 5.477], [3.771, 7.743, 5.099], [7.476, 1.032, 5.74], [0.86, 3.284, 16.828], [8.667, 5.42, 8.153], [8.182, 3.702, 12.535], [7.356, 9.923, 12.218], [9.404, 9.051, 10.899], [5.131, 8.196, 5.886], [1.494, 9.112, 11.917], [7.151, 5.95, 8.033], [3.136, 3.356, 7.042], [0.788, 2.688, 13.603], [9.757, 3.975, 6.131], [9.641, 4.38, 11.986], [4.71, 3.02, 7.014], [4.598, 3.376, 11.007], [1.894, 4.497, 9.092], [0.182, 9.459, 6.093], [2.316, 7.725, 5.795], [6.136, 0.165, 7.762], [9.752, 8.157, 5.756], [8.655, 4.036, 7.319], [6.038, 0.501, 6.202], [0.071, 0.617, 12.48], [9.465, 2.635, 5.326], [2.054, 5.657, 10.217], [4.958, 1.707, 6.076], [1.26, 6.576, 5.376], [10.224, 6.617, 5.941], [4.174, 1.868, 11.255], [2.247, 2.724, 16.246], [6.867, 0.914, 11.73], [7.609, 1.984, 18.069], [5.891, 5.716, 7.044], [1.317, 1.88, 8.344], [0.708, 3.971, 6.848], [5.643, 1.207, 9.028], [1.517, 1.496, 12.864], [0.189, 0.71, 8.503], [9.818, 6.382, 7.512], [4.393, 5.689, 13.11], [0.458, 9.828, 7.669], [9.933, 0.17, 5.377], [5.34, 1.184, 12.249], [9.016, 1.282, 6.093], [2.59, 1.731, 11.675], [6.062, 6.858, 5.87], [0.354, 0.34, 10.026], [9.345, 1.273, 7.714], [4.539, 5.926, 7.936], [3.193, 6.84, 9.744], [2.402, 7.455, 7.405], [8.904, 6.865, 12.09], [9.585, 5.311, 5.202], [0.179, 9.924, 11.338], [2.612, 4.915, 11.533], [4.741, 8.423, 7.457], [3.336, 8.604, 14.076], [3.065, 4.699, 13.096], [5.104, 2.772, 8.559], [1.954, 9.263, 13.518], [5.697, 9.625, 5.38], [1.774, 3.389, 7.913], [0.618, 6.268, 10.65], [5.662, 4.224, 6.444], [9.523, 1.96, 20.001], [3.788, 7.325, 8.212], [4.326, 0.845, 9.917], [4.136, 4.329, 23.264], [7.636, 9.581, 23.282], [5.885, 1.664, 22.167], [7.636, 0.549, 21.89], [2.318, 7.194, 20.073], [2.059, 4.383, 19.364], [5.887, 8.287, 23.651], [4.137, 3.076, 21.679], [7.639, 8.33, 21.697], [2.318, 10.014, 16.394], [2.493, 9.664, 19.672], [5.883, 5.476, 23.697], [5.882, 0.23, 23.703], [5.898, 1.884, 20.055], [4.321, 9.82, 17.896], [4.228, 8.398, 19.586], [2.45, 0.516, 18.22], [4.203, 9.641, 15.759], [4.039, 6.734, 18.28], [4.136, 0.548, 21.882], [7.825, 3.437, 19.41], [0.552, 8.741, 19.743], [4.135, 9.583, 23.279], [0.635, 0.55, 21.883], [0.635, 4.33, 23.27], [4.103, 2.767, 15.686], [4.138, 8.328, 21.696], [5.907, 0.677, 18.484], [7.634, 4.328, 23.268], [5.015, 0.946, 15.576], [2.385, 0.233, 23.7], [2.139, 1.874, 19.997], [5.82, 9.706, 19.881], [2.197, 7.237, 16.426], [2.387, 6.919, 22.176], [9.382, 3.037, 23.643], [9.8, 4.396, 19.485], [9.84, 6.846, 16.124], [2.162, 6.153, 18.308], [9.384, 6.104, 18.105], [9.388, 8.289, 23.653], [7.598, 8.563, 19.598], [4.677, 4.565, 16.339], [8.02, 4.716, 17.759], [7.636, 5.804, 21.884], [9.385, 1.667, 22.171], [9.295, 9.751, 19.786], [9.387, 6.92, 22.178], [2.387, 5.477, 23.697], [6.066, 4.433, 19.377], [7.814, 7.331, 18.019], [0.873, 4.895, 17.125], [0.566, 7.428, 18.238], [2.387, 3.037, 23.635], [0.631, 3.077, 21.685], [9.387, 0.232, 23.704], [2.386, 1.666, 22.166], [7.635, 3.077, 21.682], [4.137, 1.879, 17.923], [9.385, 5.477, 23.697], [0.637, 5.802, 21.883], [9.372, 7.178, 20.042], [0.636, 8.327, 21.696], [9.207, 0.607, 18.138], [0.636, 9.584, 23.278], [5.886, 6.919, 22.176], [5.884, 3.035, 23.636], [0.676, 8.523, 16.345], [5.929, 7.217, 19.996], [5.224, 7.976, 15.969], [4.137, 5.802, 21.879], [2.386, 8.289, 23.65], [7.956, 2.022, 12.366], [10.112, 3.216, 15.847], [7.041, 4.514, 11.84], [3.594, 3.325, 13.823], [8.442, 3.791, 14.116], [3.873, 6.512, 15.153], [1.953, 5.396, 14.062], [10.301, 5.142, 14.682], [6.099, 5.946, 17.789], [7.508, 9.989, 18.047], [0.696, 8.724, 14.382], [2.238, 0.364, 13.798], [0.562, 10.018, 18.09], [6.549, 7.518, 10.854], [0.584, 2.251, 18.071], [6.891, 1.15, 10.093], [5.35, 5.469, 11.122], [0.629, 3.122, 19.781], [7.906, 8.319, 11.503], [9.424, 1.658, 14.457], [4.15, 3.422, 19.543]]}, "run_times": ["melt and quench of 2 cells with the learned potential PET-MAD, 64 runs (165 atoms): 3,140 to 6,475 s each on 4 vCPUs (AMD EPYC, Intel Xeon).", "r²SCAN relaxation in VASP, 128 runs (165 atoms): 1,196 to 7,557 s each on 16 vCPUs (AMD EPYC, Intel Xeon).", "HSE06 single point in VASP, 4 runs (165 atoms): 1,632 to 2,377 s each on 16 vCPUs (AMD EPYC)."]}